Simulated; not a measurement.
{"formula": "RhBi3", "space_group": "Pnma", "property": "optical response and colour of a metal", "method": {"name": "r²SCAN+rVV10", "program": "dft", "known_error": "In our tests on 21 metals, its reflectance near 633 nm missed the measured one by 4 percentage points in the median, but by 19 to 28 in copper, TiN and AuAl₂, and in an earlier test by 38 in VN."}, "notes": ["The spectrum is that of independent particles, without local fields or spin–orbit coupling. The free electrons' damping isn't calculated, but taken as 0.1 eV. The transitions between bands are smeared by 0.1 eV, and their lifetimes, which would smooth peaks and dips, are left out.", "A reflectance is a flat surface's at normal incidence, and the colour is that of its mirror reflection in daylight. They and ε are means over polarisations. The film is free-standing and has that mean ε, and the sunlight is AM1.5G. The sphere is far smaller than the wavelength, and a value for a range is a mean over photon energy. The dip is the lowest clear local minimum from 390 to 750 nm, and its place is only rough.", "Local fields would change ε most for light polarised perpendicular to its layers.", "The lowest plasmon is taken as the first energy at which ε₁ rises through zero with an ε₂ under 2, or under 5 if that zero is sharp. The strongest peak of energy loss can lie far higher. Over 8 eV ε₁ often grazes zero, so the plasmon can be many eV wide, and another zero could have counted. Its energy hasn't been tested against measurement."], "structure": {"cell": {"a": 8.808, "b": 4.345, "c": 11.266}, "sites": [["Rh", "4c", 0.1045, 0.25, 0.0171], ["Bi", "4c", 0.3126, 0.25, 0.38], ["Bi", "4c", 0.398, 0.25, 0.6747], ["Bi", "4c", 0.4083, 0.25, 0.0829]], "relaxed_in": "r²SCAN+rVV10", "starting_structure": "a calculated one from the Materials Project"}, "values": {"unscreened_plasma_energy_of_free_electrons_eV": 3.43, "least_unscreened_plasma_energy_over_polarisations_eV": 2.8, "polarisation_of_plasmon_and_onset": "along b", "lowest_plasmon_eV": 16.32, "interband_onset_eV": null, "reflectance_percent": {"450 nm": 55, "550 nm": 57, "633 nm": 57, "650 nm": 57}, "permittivity_at_633_nm": {"ε1": 2.2, "ε2": 26}, "dip_in_reflectance": {"wavelength_nm": 440, "reflectance_percent": 55}, "interband_ε2": {"0.5 eV": 58, "0.75 eV": 42, "1 eV": 33, "1.25 eV": 30, "1.5 eV": 29, "2 eV": 26, "3 eV": 20, "5 eV": 6.8}, "colour_CIELAB": {"L*": 80, "a*": -1, "b*": 1, "C*": 1}, "sunlight_absorbed_by_an_opaque_piece_percent": 41, "daylight_through_a_10_nm_film_percent": 17, "width_of_hyperbolic_range_eV": 0.0, "absorption_of_a_small_sphere_in_water_um2_per_um3": {"400 to 700 nm": 11, "700 to 1350 nm": 4.1}, "mean_interband_ε2_from_800_to_2500_nm": 37}, "ground_state": {"method": "r²SCAN+rVV10", "program": "dft", "energy_above_hull_meV_per_atom": 41, "magnetic_order": "none"}, "notes_on_the_results": {"notes": ["The free electrons' plasma energy is 3.43 eV (2.8 along a, 4.2 along b and 3.1 along c). The plasmon is given for light polarised along b, where the crystal conducts best. That polarisation's ε₁ first rises through zero at 1.36 eV, but with an ε₂ of 26 that is too damped to count as a plasmon. The lowest zero that is sharp, or has little loss, is the plasmon at 16.32 eV.", "For light polarised along b, the ε₂ of the transitions between bands is already over 1 at 0.3 eV, the lowest energy that is looked at, so no onset is given. A clear window, in which it stays under 1 just above the plasmon, is looked for only where the plasmon lies under 5 eV.", "At 633 nm, by axis, ε is 5.5 + 30i along a, −0.73 + 25i along b and 1.8 + 24i along c. Depending on the polarisation, it reflects 58% along a, 58% along b and 56% along c, a contrast of 2 points.", "The absorption of a small sphere of it in water has no strong, clear peak between 0.5 and 5 eV, but rises to 69 μm² per μm³ by 5 eV. The sphere's plasmon needs ε₁ near −3.5 and a small ε₂.", "From 1.68 eV to 2.91 eV, ε₁ is negative for one polarisation and positive for another, and that is the widest of several such stretches. But to count as hyperbolic it has to be larger in size than ε₂ in both, and no such range is 0.05 eV wide. Within that stretch it comes nearest at 2.43 eV, where ε is 3.4 + 27i along a, −2.7 + 21i along b and −3.0 + 23i along c.", "The remaining notes are on the crystal's structure and ground state.", "Another structure of this formula, one built by analogy with a form of RhSb₃, in space group Im-3, lies 41 meV per atom below the crystal."]}, "run_times": {"this_property": ["r²SCAN+rVV10 single point with independent-particle optics (16 atoms, 144 k-points, 138 empty bands): 41 min on 16 vCPUs (AMD EPYC)."]}}